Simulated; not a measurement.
{"formula": "Nb5Ge3", "space_group": "I4/mcm", "property": "dilute substitutional solute", "of": {"solute": "Sn"}, "method": {"name": "r²SCAN supercell, relaxed in a fixed cell and corrected for its strain", "program": "dft", "known_error": "In pure non-magnetic metals, plain r²SCAN missed 22 measured heats of solution by 0.13 eV on average and up to 0.5, 32 changes of volume by 0.6 Å³ and up to 3.8, with transition metals' the worst, and 18 bindings with a vacancy by 0.07 eV and up to 0.2, and all three heats at saturation were 0.3 to 0.7 eV too high; no compound was checked."}, "notes": ["One atom of Sn took the place of one of Ge or Nb in a supercell of 48 atoms that repeats every 10.2 Å, and the atoms were relaxed in the fixed cell. Each of four unlike sites was calculated.", "An element's sites are numbered in the order in which the structure lists them."], "caution": "The crystal's structure or ground state is in some doubt; see the notes after the results.", "structure": {"cell": {"a": 10.188, "c": 5.138}, "sites": [["Nb", "4b", 0, 0.5, 0.25], ["Nb", "16k", 0.0758, 0.2222, 0], ["Ge", "4a", 0, 0, 0.25], ["Ge", "8h", 0.1654, 0.6654, 0]], "relaxed_in": "r²SCAN", "starting_structure": "a calculated one from the Materials Project"}, "values": {"replaces": "Ge", "site": ["Ge", "8h", 0.1654, 0.6654, 0], "heat_of_solution_from_its_element_eV": 0.05, "chemical_potential_of_the_replaced_atom_for_that_heat_from_its_element_eV": -1.01, "heat_of_solution_at_saturation_eV": 0.28, "change_of_volume_Å3_per_solute_atom": 6.9}, "ground_state": {"method": "r²SCAN", "program": "dft", "energy_above_hull_meV_per_atom": 13, "magnetic_order": "none"}, "notes_on_the_results": {"notes": ["Its heat of solution on Ge2 is 0.05 eV, counted from grey Sn (space group Fd-3m). That is for the growth of the host that favours the solute most, with a chemical potential, counted from the element at 0 K, of −1.01 eV for Ge, in equilibrium with solid Nb₂Ge from Alexandria. The heat would be 0.66 eV on Ge1, 1.89 eV on Nb2 and 1.93 eV on Nb1, in the growth that favours each. So those differences needn't be site preferences. The Sn prefers the site of Ge2 to that of Nb2 by 2.32 eV where the host is grown poorest in Ge, and the site of Ge2 to that of Nb2 by 1.02 eV where it is poorest in Nb. At saturation the heat on Ge2 is 0.28 eV, with chemical potentials, counted from the elements at 0 K, of −0.22 eV for Sn and −1.01 eV for Ge, in equilibrium with solid Nb₅SnGe₂ from Alexandria. That heat depends on how stable solid Nb₅SnGe₂ really is, for which only a predicted structure was used. The higher the heat at saturation, the less dissolves. r²SCAN puts grey tin about 0.1 eV too low beside the metal, which raises a heat that is counted from it.", "With the Sn on Ge2, relaxing moves the nearest atoms: 10 Nb by 0.06 Å outwards on average. The Sn ends 0.02 Å off the site, and as nearest neighbours has 10 Nb at 2.76 to 2.99 Å. By the cell's stress and the host's bulk modulus, each atom of Sn would swell the crystal by 6.9 Å³, or 41% of a mean atom's volume. For the fixed cell's strain, 0.02 eV has been taken off its energy there. This state has no moments, and no run started with one on the solute.", "On Ge1 the Sn would change the volume by +7.9 Å³, and has 2 Ge at 2.62 Å and 8 Nb at 2.80 Å. On Nb2 it would change the volume by +6.1 Å³, and has 6 Ge at 2.70 to 3.09 Å and 5 Nb at 2.85 to 2.98 Å. On Nb1 it would change the volume by +4.8 Å³, and has 2 Nb at 2.62 Å and 4 Ge at 2.81 Å.", "No site between the atoms was calculated. Each cell was relaxed again after the Sn had been pushed 0.3 Å off its place, so that no symmetry could hold it. That gained no more than 0.02 eV. A lower form may still have been missed. Zero-point motion and the entropy of vibrations are left out.", "The remaining notes are on the crystal's structure and ground state.", "The crystal lies 13 meV per atom above another structure of this formula, one from Alexandria in space group I4/mcm too but with its atoms arranged differently."]}, "run_times": {"this_property": ["Choice of a supercell: 3 s on 16 vCPUs (AMD EPYC).", "r²SCAN single point, 11 runs: from 41 s (48 atoms, 3×3×3 k-mesh, spin-polarised) to 1.8 min (48 atoms, 200 k-points) on 16 vCPUs (AMD EPYC), summing to 12 min.", "r²SCAN relaxation in a fixed cell, 12 runs (48 atoms, 3×3×3 k-mesh): from 25 s (4 steps) to 86 s (6 steps) on 16 vCPUs (AMD EPYC), summing to 10 min.", "Together these used 5.9 vCPU-hours.", "Its runs, timed or not, include those on the perfect crystal, but not any shared ones behind its elements' energies and its competing phases."]}}